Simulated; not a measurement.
{"formula": "CeAuPb", "space_group": "P6_3/mmc", "property": "Bader charges", "method": {"name": "r²SCAN, with Bader's analysis of the density", "program": "our DFT code", "known_error": "In our tests on over 100 crystals, our DFT code's and VASP's mean charges of an element differed by 0.01 e in the median, and by about 0.3 e at most, in perchlorates, where our DFT code's match a calculation with all the electrons."}, "notes": ["A Bader charge is not an oxidation state: in a salt it's usually smaller, and in an alloy it also counts how the atoms share the space.", "Our own script averages the atoms' charges, and gives any maximum of the density on a bond between two like atoms of a non-metal or metalloid to those atoms.", "Electrons between the atoms, as in an electride, count as an atom's unless the density has a maximum there.", "The values leave out spin–orbit coupling.", "The remaining notes are on the crystal's structure and ground state.", "A real form can lie above another if it is made at high pressure or temperature. DFT can also misrank two forms, as r²SCAN puts rutile above anatase, and hcp Co above bcc.", "r²SCAN leaves the 4f electron of trivalent Ce at the Fermi level, which can make an insulator a metal. A partly filled 4f shell has several states in r²SCAN, and a calculation can end in one that is up to 0.1 eV per atom above the lowest.", "r²SCAN can give a metal moments that are too large, or that the real one lacks, and can choose the wrong order."], "caution": "The crystal's structure or ground state is in some doubt; see the notes after the results.", "values": {"mean_charges_e": {"Ce": 1.51, "Au": -1.02, "Pb": -0.49}, "mean_basin_volumes_Å3": {"Ce": 23.0, "Au": 27.9, "Pb": 29.3}}, "structure": {"cell": {"a": 4.843, "c": 7.887}, "sites": [["Ce", "2a", 0, 0, 0], ["Au", "2c", "1/3", "2/3", 0.25], ["Pb", "2d", "1/3", "2/3", 0.75]], "relaxed_in": "r²SCAN", "starting_structure": "a calculated one from the Materials Project"}, "ground_state": {"method": "r²SCAN", "program": "our DFT code", "energy_above_hull_meV_per_atom": 109, "magnetic_order": "antiferromagnetic", "kind_of_order_is_decided_in_this_method": false}, "notes_on_the_results": {"notes": ["The remaining notes are on the crystal's structure and ground state.", "The crystal lies 109 meV per atom above another structure of this formula, one built by analogy with a form of GdAuPb, in space group F-43m.", "The magnetic order is undecided, since the states that were compared may fill their orbitals differently."]}, "run_times": {"this_property": ["Our DFT code, r²SCAN single point with Bader charges (12 atoms, 350 k-points, spin-polarised): 1.7 min on 16 vCPUs (AMD EPYC)."]}}